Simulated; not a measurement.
{"formula": "Pb3(SeO3)2Cl2", "space_group": "C2/c", "property": "orbital make-up of the electronic states", "method": {"name": "r²SCAN, with Löwdin's projections of the states", "program": "our DFT code", "known_error": "In our tests on 61 crystals, our DFT code and VASP agreed within 0.05 eV on a centre and 1 point on a share nine times in ten, but another choice of orbitals often changes a share by 10 to 60% of itself, and typically moves a centre by 0.1 eV, or by 0.3 for an early metal's d and 0.7 for a metal's p."}, "notes": ["Our DFT code projects the states on free atoms' orbitals, made orthogonal by Löwdin's method, and our own script averages over energy, so counts and shares are approximate.", "A shell's centre is the mean energy of the middle 80% of its filled states, over all its element's atoms, and its marks are the means around their 10% and 90% points. Its count includes its share of the bonds, so a formally empty shell has one too.", "What a shell has below the lowest energy that is counted, as in the 2s bands of N, O and F, is left out, so its count can be short.", "Energies are from the valence-band top, and states are counted down to −12 eV, or −17 for Pb 6s. A shell may have gaps between its marks, so its centre is a mean and needn't be a level. Weight in a distant band can pull a mark far out, and the centre too.", "The shares of the highest filled and the lowest empty state are means over any states that are degenerate with them. Those within 0.3 eV can differ, since a flatter band nearby can outweigh that state.", "The rest of the states lies in shells that aren't named, such as most elements' outer s, or in no orbital, as between the atoms.", "These states are calculated without spin–orbit coupling, which would split Pb 6p and Se 4p.", "The remaining notes are on the crystal's structure and ground state.", "The gap in r²SCAN is typically 20 to 30% too narrow, by our tests.", "With spin–orbit coupling a gap in r²SCAN is usually too narrow, so it needn't be nearer the real one than the gap without."], "values": {"filled_shells": {"Pb 6s": {"electrons_per_atom": 1.9, "centre_eV": -5.53, "lower_mark_eV": -7.4, "upper_mark_eV": -0.6}, "Pb 6p": {"electrons_per_atom": 0.9, "centre_eV": -3.06, "lower_mark_eV": -6.0, "upper_mark_eV": -1.4}, "Se 4p": {"electrons_per_atom": 2.1, "centre_eV": -4.87, "lower_mark_eV": -6.7, "upper_mark_eV": -1.5}, "Cl 3p": {"electrons_per_atom": 5.5, "centre_eV": -1.72, "lower_mark_eV": -3.1, "upper_mark_eV": -0.8}, "O 2p": {"electrons_per_atom": 4.9, "centre_eV": -2.82, "lower_mark_eV": -6.4, "upper_mark_eV": -0.7}}, "shares_within_0.3_eV_of_the_valence_band_top_percent": {"O 2p": 52, "Cl 3p": 19, "Pb 6s": 16, "Se 4p": 4, "Pb 6p": 2, "the rest": 6}, "shares_within_0.3_eV_of_the_conduction_band_bottom_percent": {"Pb 6p": 61, "Se 4p": 13, "O 2p": 6, "Cl 3p": 1, "Pb 6s": 1, "the rest": 17}, "shares_of_the_highest_filled_state_percent": {"O 2p": 54, "Pb 6s": 21, "Cl 3p": 12, "Se 4p": 4, "Pb 6p": 1, "the rest": 7}, "shares_of_the_lowest_empty_state_percent": {"Pb 6p": 70, "Se 4p": 7, "O 2p": 3, "the rest": 19}}, "structure": {"cell": {"a": 13.457, "b": 5.619, "c": 13.134, "beta": 94.58}, "sites": [["Pb", "4e", 0, 0.0568, 0.25], ["Pb", "8f", 0.208, 0.4878, 0.8579], ["Se", "8f", 0.1045, 0.4986, 0.1162], ["Cl", "8f", 0.1493, 0.0176, 0.9361], ["O", "8f", 0.0154, 0.444, 0.3661], ["O", "8f", 0.1382, 0.2675, 0.6957], ["O", "8f", 0.1576, 0.2741, 0.1946]], "relaxed_in": "r²SCAN", "starting_structure": "a measured one from the Crystallography Open Database"}, "ground_state": {"method": "r²SCAN", "program": "our DFT code", "energy_above_hull_meV_per_atom": 0, "magnetic_order": "none"}, "run_times": {"this_property": ["Our DFT code, r²SCAN single point with density of states (26 atoms, 75 k-points, 605-point k-mesh for the density of states): 87 s on 16 vCPUs (AMD EPYC)."]}}